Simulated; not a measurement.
{"material": "amorphous SiO₂/largely crystalline HfO₂ with an oxide layer of 75% Nb and 25% Lu", "family": "dipole layers between amorphous silica and largely crystalline hafnia", "design": {"dopant": "Lu", "codopant": "Nb", "share": 75}, "added_cations_1e14_per_cm2": {"Lu": 1.81, "Nb": 5.44}, "method": "Learned potentials made this structure. NEP89 quenched the two films, and PET-MAD relaxed them, and then, with every mass set to 25 u, melted the middle of the stack at 5000 K, held it at 3200 K for 4.5 ps, cooled it to 1400 K in 9 ps and then to 100 K, and relaxed it. r²SCAN at 500 eV (PAW, Γ point, dipole correction) then relaxed it for up to 12 steps, towards 0.12 eV/Å. Atoms tagged 0 stayed where the potentials put them, and those tagged 2 moved as one body. The undoped stacks' and crystalline oxides' values were calculated beforehand in the DFT code, with the same PAW files. A threshold shift is the vacuum step of a blank, which is the same stack with a layer of HfO₂, less this stack's.", "check_against_measurements": "This method missed its check: for six elements, differences between mean shifts were 0.32 V off, where 0.25 was allowed and predicting no change gives 0.44. That supports a large change's direction, and not its size. The other quantities are unchecked. No measured shift was compared for Lu. No measured shift was compared for Nb.", "limits": "There is no silicon channel, gate metal or fixed charge, and the layer was put at the interface by hand. The potentials have no explicit long-range electrostatics. PET-MAD's energies favour large dipoles more than r²SCAN's do, so it probably exaggerates differences between layers. The slab's free faces can set its gap. The melt's height is fixed by an assumed volume for each oxide, which the added thickness mostly repeats.", "note": "This is one small glass. Its step scatters from glass to glass by 0.6 to 1.2 V, depending on the layer, so only the mean of many is a prediction. A state's shares are as the DFT code divides it among the atoms, and another division would give other shares.", "zero_of_the_shifts": "The blank only adds HfO₂ to HfO₂, which should shift nothing, yet its vacuum step lies 0.26 ± 0.05 V from that of the stack with no layer, for an unknown cause. So the zero of these shifts is unsure by about that much, and those from the blank were mostly more negative than the measured ones. This layer's mean shift is negative from the blank and positive from the stack with no layer, so the calculation doesn't show which way it moves a threshold.", "threshold_shift_of_all_cells_V": {"mean": -0.07, "standard_error": 0.066, "cells": 128, "mean_from_the_stack_with_no_layer": 0.194}, "r2SCAN": {"vacuum_step_hafnia_less_silica_eV": -1.635, "slab_gap_eV": 2.855, "highest_filled_state_shares": {"Si": 0.03, "O": 0.89, "Hf": 0.0, "Nb": 0.0, "Lu": 0.08}, "lowest_empty_state_shares": {"Si": 0.01, "O": 0.31, "Hf": 0.02, "Nb": 0.66, "Lu": 0.0}, "threshold_shift_V": -0.231, "largest_force_left_eV_per_angstrom": 0.08, "dopants": {"Lu": {"effective_coordination_number": 5.41, "oxygen_bond_angstrom": 2.184, "share_of_its_oxygens_on_Si": 0.58, "share_of_its_oxygens_on_Hf": 0.33}, "Nb": {"effective_coordination_number": 4.86, "oxygen_bond_angstrom": 1.943, "share_of_its_oxygens_on_Si": 0.32, "share_of_its_oxygens_on_Hf": 0.54}}, "Si_O_Si_bridges": 41, "oxygens_on_one_Si": 14, "O_O_bonds": 0}, "structure_from_the_learned_potentials": {"cell_angstrom": [10.5, 10.5, 30.0], "elements": "Si O O O O Si O Si O O O O O O O O Si O O O O Si Si O Si Si Si Si O O O O O O O O O Si O O O Si Si O O O Si O Si Si Si Si O O Si O O O O O O O Si Si O O Si Si O Si O O O O O O O Hf O O O O O O Hf Hf Hf Hf Hf Hf Hf O O Hf Hf Hf Hf Hf Hf Hf Hf Hf Hf O O O O O Hf O O O Hf O O Hf O O O O O O O O O O O O O Hf O O Hf O O O O O Hf O O O O O O Nb O O O O O Nb Nb O O Lu O Nb O O O Nb Nb O Lu O O O O O", "tags": "00000110011001011111111110001000100000011011111001110100100101001111111022111212111212111222212111111221221221112122111222122212221122221112211211111111111111111111111111", "positions_angstrom": [[9.438, 1.567, 7.554], [3.667, 6.087, 7.714], [10.252, 8.343, 5.934], [7.912, 2.169, 7.707], [0.241, 3.894, 8.836], [0.925, 8.243, 12.125], [4.68, 2.864, 11.579], [0.986, 3.529, 7.462], [6.335, 0.138, 7.469], [3.924, 4.644, 13.289], [4.334, 0.35, 11.041], [3.45, 8.221, 9.237], [4.907, 9.695, 5.577], [0.996, 2.052, 11.149], [9.073, 8.654, 8.433], [9.848, 4.174, 11.15], [5.242, 5.685, 13.248], [6.844, 1.456, 11.623], [6.056, 5.62, 11.851], [0.975, 3.872, 13.171], [2.305, 9.197, 11.914], [6.782, 5.953, 10.393], [6.256, 2.266, 15.412], [1.456, 6.774, 12.383], [9.454, 4.697, 9.678], [6.342, 1.71, 7.824], [2.511, 9.424, 8.647], [1.383, 8.343, 6.137], [7.751, 2.249, 14.87], [2.467, 2.821, 7.585], [5.47, 8.047, 7.517], [5.261, 2.635, 7.008], [4.659, 5.865, 16.453], [9.355, 0.16, 6.774], [1.267, 4.969, 6.788], [10.402, 2.577, 6.698], [9.43, 6.233, 9.174], [3.481, 10.419, 5.989], [10.253, 1.352, 8.948], [1.68, 10.345, 9.698], [5.495, 6.333, 9.47], [2.72, 5.62, 6.467], [4.065, 2.978, 13.076], [7.726, 4.678, 9.86], [5.782, 1.845, 9.342], [5.039, 8.489, 11.763], [0.169, 3.114, 12.066], [7.583, 8.795, 6.189], [6.082, 9.27, 6.654], [5.378, 1.59, 10.862], [3.863, 9.606, 12.011], [9.174, 7.692, 9.779], [2.229, 6.995, 5.704], [9.784, 0.189, 11.2], [9.071, 9.065, 6.845], [2.196, 9.582, 5.419], [9.464, 2.264, 12.957], [1.453, 8.596, 7.743], [3.56, 4.339, 5.801], [7.729, 7.288, 10.471], [3.37, 10.364, 7.629], [10.348, 8.166, 10.822], [4.518, 7.212, 8.526], [3.714, 2.834, 6.488], [5.97, 3.491, 16.448], [4.732, 7.111, 13.876], [9.069, 3.038, 14.387], [5.99, 5.07, 16.076], [6.218, 5.113, 14.43], [0.478, 0.797, 10.258], [2.891, 2.015, 13.49], [3.457, 1.497, 5.558], [0.331, 9.808, 22.555], [3.835, 2.034, 22.763], [5.442, 7.983, 17.919], [5.776, 0.725, 20.855], [2.92, 0.322, 19.168], [7.334, 0.562, 24.144], [5.729, 3.325, 20.977], [7.33, 9.808, 22.556], [8.167, 0.207, 16.712], [4.294, 2.78, 18.974], [2.032, 3.607, 20.915], [5.582, 6.969, 24.575], [4.042, 7.775, 15.912], [3.833, 0.561, 24.142], [9.577, 0.23, 18.178], [7.337, 9.758, 20.367], [0.204, 8.34, 15.378], [2.082, 8.4, 23.039], [9.083, 3.153, 23.059], [9.08, 4.527, 24.528], [2.083, 1.712, 24.579], [9.732, 7.635, 19.307], [5.582, 8.399, 23.039], [2.066, 9.488, 18.021], [6.084, 2.026, 19.262], [7.387, 4.681, 20.421], [1.636, 5.985, 17.835], [3.906, 4.136, 20.325], [4.129, 10.158, 20.529], [7.331, 5.819, 24.154], [3.832, 5.819, 24.153], [8.208, 0.854, 19.568], [9.081, 6.968, 24.574], [5.581, 9.773, 24.506], [0.179, 7.292, 17.451], [2.08, 4.527, 24.528], [5.583, 3.151, 23.06], [0.772, 4.225, 18.505], [8.87, 8.541, 20.935], [3.167, 8.378, 20.13], [0.332, 5.818, 24.152], [0.146, 1.825, 18.128], [3.83, 4.559, 22.574], [0.333, 0.562, 24.142], [7.388, 10.239, 13.91], [5.902, 10.465, 18.524], [7.432, 7.331, 13.5], [0.331, 4.56, 22.573], [5.582, 4.527, 24.528], [7.332, 4.561, 22.573], [8.058, 8.848, 18.497], [0.332, 2.037, 22.764], [9.085, 9.772, 24.507], [2.081, 6.968, 24.573], [2.959, 7.602, 17.785], [3.832, 7.282, 22.757], [0.331, 7.282, 22.756], [9.082, 8.398, 23.039], [3.304, 5.613, 19.122], [9.087, 3.522, 20.959], [2.084, 3.151, 23.059], [9.083, 1.711, 24.581], [7.332, 7.282, 22.756], [7.334, 2.037, 22.765], [0.298, 9.44, 19.186], [2.145, 7.452, 15.273], [0.222, 4.581, 20.426], [5.585, 1.711, 24.581], [2.083, 9.774, 24.508], [5.558, 5.833, 20.163], [5.583, 8.568, 20.703], [3.827, 9.807, 22.554], [10.258, 6.401, 14.776], [6.734, 9.627, 17.023], [5.895, 8.751, 15.479], [7.386, 9.348, 11.675], [0.843, 6.463, 19.853], [3.347, 9.665, 16.404], [8.725, 4.57, 14.174], [8.35, 6.376, 14.898], [8.182, 0.327, 12.275], [1.697, 4.744, 16.237], [8.876, 5.882, 19.878], [3.687, 0.847, 15.12], [10.192, 2.785, 15.525], [6.198, 8.75, 13.306], [5.718, 0.906, 16.103], [5.213, 2.45, 14.171], [0.547, 9.913, 16.668], [1.002, 2.973, 16.867], [4.5, 7.227, 19.318], [7.25, 3.536, 18.875], [1.697, 5.579, 14.03], [2.424, 1.976, 16.462], [8.694, 8.08, 15.719], [4.363, 9.929, 13.565], [0.18, 8.909, 13.441], [7.404, 5.782, 16.496]]}, "structure_after_r2SCAN": {"cell_angstrom": [10.5, 10.5, 30.0], "elements": "Si O O O O Si O Si O O O O O O O O Si O O O O Si Si O Si Si Si Si O O O O O O O O O Si O O O Si Si O O O Si O Si Si Si Si O O Si O O O O O O O Si Si O O Si Si O Si O O O O O O O Hf O O O O O O Hf Hf Hf Hf Hf Hf Hf O O Hf Hf Hf Hf Hf Hf Hf Hf Hf Hf O O O O O Hf O O O Hf O O Hf O O O O O O O O O O O O O Hf O O Hf O O O O O Hf O O O O O O Nb O O O O O Nb Nb O O Lu O Nb O O O Nb Nb O Lu O O O O O", "tags": "00000110011001011111111110001000100000011011111001110100100101001111111022111212111212111222212111111221221221112122111222122212221122221112211211111111111111111111111111", "positions_angstrom": [[9.438, 1.567, 7.554], [3.667, 6.087, 7.714], [10.252, 8.343, 5.934], [7.912, 2.169, 7.707], [0.241, 3.894, 8.836], [1.092, 8.211, 12.043], [4.759, 2.861, 11.575], [0.986, 3.529, 7.462], [6.335, 0.138, 7.469], [4.144, 4.615, 13.334], [4.486, 0.333, 11.064], [3.45, 8.221, 9.237], [4.907, 9.695, 5.577], [1.12, 2.119, 11.029], [9.073, 8.654, 8.433], [9.901, 4.226, 11.141], [5.47, 5.63, 13.21], [6.962, 1.527, 11.593], [6.19, 5.563, 11.788], [1.204, 3.895, 13.029], [2.493, 9.15, 11.848], [6.842, 5.946, 10.323], [6.562, 2.232, 15.348], [1.638, 6.738, 12.249], [9.479, 4.698, 9.659], [6.342, 1.71, 7.824], [2.511, 9.424, 8.647], [1.383, 8.343, 6.137], [8.06, 2.201, 14.824], [2.467, 2.821, 7.585], [5.47, 8.047, 7.517], [5.261, 2.635, 7.008], [4.957, 5.826, 16.342], [9.355, 0.16, 6.774], [1.267, 4.969, 6.788], [10.402, 2.577, 6.698], [9.43, 6.233, 9.174], [3.481, 10.419, 5.989], [10.253, 1.352, 8.948], [1.728, 10.356, 9.701], [5.524, 6.335, 9.45], [2.72, 5.62, 6.467], [4.265, 2.952, 13.11], [7.765, 4.655, 9.793], [5.804, 1.862, 9.335], [5.234, 8.45, 11.679], [0.318, 3.171, 11.968], [7.583, 8.795, 6.189], [6.082, 9.27, 6.654], [5.479, 1.601, 10.864], [4.05, 9.541, 11.978], [9.221, 7.699, 9.776], [2.229, 6.995, 5.704], [9.944, 0.198, 11.235], [9.071, 9.065, 6.845], [2.196, 9.582, 5.419], [9.671, 2.29, 12.881], [1.453, 8.596, 7.743], [3.56, 4.339, 5.801], [7.77, 7.291, 10.466], [3.37, 10.364, 7.629], [10.431, 8.153, 10.796], [4.518, 7.212, 8.526], [3.714, 2.834, 6.488], [6.287, 3.468, 16.369], [5.008, 7.076, 13.794], [9.374, 3.002, 14.353], [6.297, 5.039, 15.978], [6.507, 5.071, 14.335], [0.551, 0.834, 10.229], [3.113, 1.999, 13.586], [3.457, 1.497, 5.558], [0.87, 9.718, 22.405], [4.374, 1.944, 22.614], [5.94, 7.865, 17.811], [6.289, 0.624, 20.742], [3.365, 0.26, 19.105], [7.873, 0.472, 23.994], [6.273, 3.219, 20.824], [7.869, 9.718, 22.407], [8.59, 0.143, 16.591], [4.826, 2.659, 18.842], [2.564, 3.513, 20.772], [6.121, 6.879, 24.425], [4.38, 7.752, 15.781], [4.372, 0.47, 23.993], [10.03, 0.153, 18.044], [7.826, 9.644, 20.24], [0.531, 8.303, 15.334], [2.621, 8.309, 22.89], [9.622, 3.062, 22.91], [9.62, 4.436, 24.379], [2.622, 1.622, 24.429], [10.193, 7.544, 19.171], [6.121, 8.309, 22.89], [2.519, 9.391, 18.013], [6.622, 1.91, 19.131], [7.916, 4.56, 20.261], [2.107, 5.911, 17.684], [4.433, 4.026, 20.162], [4.65, 10.074, 20.384], [7.87, 5.728, 24.004], [4.37, 5.729, 24.004], [8.663, 0.755, 19.45], [9.62, 6.878, 24.425], [6.12, 9.683, 24.357], [0.618, 7.205, 17.317], [2.619, 4.436, 24.378], [6.122, 3.061, 22.91], [1.306, 4.133, 18.378], [9.378, 8.438, 20.804], [3.655, 8.307, 19.976], [0.871, 5.728, 24.003], [0.489, 1.806, 18.014], [4.369, 4.469, 22.424], [0.872, 0.472, 23.993], [7.601, 10.236, 13.842], [6.368, 10.319, 18.425], [7.723, 7.315, 13.398], [0.87, 4.47, 22.423], [6.121, 4.437, 24.378], [7.872, 4.471, 22.424], [8.545, 8.756, 18.371], [0.871, 1.947, 22.614], [9.624, 9.681, 24.358], [2.62, 6.878, 24.423], [3.411, 7.519, 17.68], [4.371, 7.192, 22.608], [0.87, 7.192, 22.606], [9.621, 8.308, 22.89], [3.782, 5.507, 18.986], [9.622, 3.442, 20.811], [2.623, 3.061, 22.91], [9.622, 1.621, 24.432], [7.871, 7.192, 22.607], [7.873, 1.946, 22.615], [0.746, 9.368, 19.086], [2.467, 7.432, 15.174], [0.757, 4.5, 20.292], [6.124, 1.621, 24.432], [2.622, 9.684, 24.358], [6.055, 5.715, 20.008], [6.082, 8.455, 20.578], [4.366, 9.717, 22.405], [10.541, 6.386, 14.69], [7.196, 9.511, 16.884], [6.247, 8.703, 15.361], [7.528, 9.43, 11.581], [1.329, 6.382, 19.699], [3.747, 9.604, 16.373], [9.012, 4.539, 14.192], [8.648, 6.363, 14.81], [8.317, 0.411, 12.236], [2.036, 4.691, 16.07], [9.363, 5.784, 19.703], [4.037, 0.788, 15.112], [10.554, 2.691, 15.404], [6.462, 8.7, 13.185], [6.082, 0.865, 16.057], [5.502, 2.406, 14.109], [0.979, 9.851, 16.593], [1.377, 2.92, 16.749], [4.988, 7.11, 19.178], [7.786, 3.418, 18.711], [1.97, 5.571, 13.914], [2.83, 1.935, 16.474], [8.984, 8.062, 15.688], [4.58, 9.828, 13.535], [0.425, 8.86, 13.4], [7.692, 5.778, 16.402]]}, "run_times": ["melt and quench of 2 cells with the learned potential PET-MAD, 64 runs (170 atoms): 2,197 to 5,024 s each on 4 vCPUs (AMD EPYC, Intel Xeon).", "r²SCAN relaxation, 128 runs (170 atoms): 110 to 1,292 s each on 16 vCPUs (AMD EPYC, Intel Xeon).", "HSE06 single point, 4 runs (170 atoms): 473 to 808 s each on 16 vCPUs (AMD EPYC, Intel Xeon)."]}